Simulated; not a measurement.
{"step": "C6H6* → cyclo[CCHCHCHCHCH]* + H*", "covered_by": "Si*, 25 in the cell, or 18.4 a nm²", "abbreviations": {"C6H6": "benzene, C6H6"}, "face": "C54-TiSi₂(111)", "about": "Part of a network of reactions for the thermal atomic layer deposition of TiSi2 on itself. The slab was cut from the crystal at rev-vdW-DF2's lattice (a = 4.805, b = 8.267, c = 8.541 Å), and is 6.9 Å thick, with its lowest 42% of atoms held and Si outermost. In rev-vdW-DF2 it had the lowest surface energy of 26 endings of 9 low-index faces that aren't polar, each in its smallest cell, at chemical potentials midway between those of the film's equilibria with its two neighbouring solids. In rev-vdW-DF2's tests of this slab with Cl, CO and an adatom, a finer k-mesh than the energies' moved an energy of adsorption by up to 0.01 eV (1.1%), a wider cell (where the site was the same) by 0.006 eV (0.5%), and more held layers by 0.04 eV (3.5%), where the percentages are of those energies' mean size. The film is taken to be this form of the crystal, though it may grow in another, or be amorphous.", "method": "Plane-wave PAW DFT in our DFT code. rev-vdW-DF2 made the structures and vibrations, from starts that learned potentials proposed, and r²SCAN+rVV10, optB88-vdW and RPBE are single points on those structures. optB88-vdW is close kin to rev-vdW-DF2, so their agreement shows little. RPBE has no dispersion, so it binds large fragments too weakly, to the slab and to each other. A star marks what is adsorbed. Energies are electronic, with no zero-point energy unless they say so. PET-MAD ran with D3 dispersion. The slab is Ti24Si48, with its lowest 30 atoms held, in a cell of 1.36 nm² by 27.5 Å, with a dipole correction. Its k-mesh is 2×2 shifted for structures and 3×3 for energies, which are extrapolated from a Gaussian smearing of 0.2 eV. Each energy had a search for lower electronic states. rev-vdW-DF2's also tested for a magnet, and the other methods have spin only where it found one. In a bond or a structure the slab's atoms are marked (s) and the layer's (l), and z is from the slab's highest atom under the layer alone. Atoms count as bonded within 1.22 times the sum of their covalent radii plus 0.1 Å, and hollows of different stacking aren't told apart. Wavenumbers are with the slab held still, so by the reduced mass the stretch of a bond to one of its atoms is too low, by up to about half where that atom is much the lighter. The layer is held still too, so the stretch of a heavy atom's bond to one of its light atoms can be several times too low. The layer serves as the surface. Its atoms stay near their places in the lowest arrangement found in which all touch the slab, and none of the slab's moves by over about 1.8 Å. Each energy is taken against that layer alone. Whatever the equation names is added to the whole layer. Whether such a layer would form, or last at a process's temperature, isn't tested here. Each reactant and product is at its lowest found, in a cell of its own with the whole layer.", "the_layer_alone_in_rev-vdW-DF2": {"copies_by_their_bonds": {"Si to 1 Si": 7, "Si to 2 Si and 1 Ti": 4, "no bond to the slab": 4, "Si to 4 Si and 2 Ti": 3, "Si to 1 Si and 1 Ti": 2, "Si to 3 Si and 1 Ti": 2, "Si to 2 Si and 2 Ti": 2, "Si to 3 Si and 2 Ti": 1}, "contacts_of_bonding_length_between_copies": {"Si–Si": 42}, "it_rebuilds_the_face": "It moves atoms of the slab by up to about 1.3 Å."}, "search": "The learned potential PET-MAD began 18 scans and 40 guesses with the bonds half made, and refined the lowest. DFT tried 2 of its lowest paths, and a lower one may exist. Moves between sites are taken to be faster than the step.", "known_errors": ["Against 15 barriers of small molecules on Ru, Rh, Ir and NiAl, derived from measurements (three are those of functionals that match molecular beams, one of them RPBE), the mean absolute error was 0.41 eV (46% of the mean size) in rev-vdW-DF2, 0.50 (55%) in r²SCAN+rVV10, 0.35 (39%) in optB88-vdW and 0.16 (18%) in RPBE. On average rev-vdW-DF2 put the 7 from the gas 0.56 eV (77%) too low, the 5 splittings on the surface 0.29 eV (31%) too low and the 3 recombinations 0.28 eV (22%) too high. In rev-vdW-DF2, 29 differences between them of over 0.2 eV (0.87 on average) were 58% off, and 86% had the right sign. So rev-vdW-DF2 missed our pass mark (0.2 eV and 25%, with differences under 50% off and 85% right in sign). RPBE met it. Trends between faces are barely tested. No measured case had a halogen, a precursor or a large ligand, or was on Mo or a silicide.", "That check is of clean faces. Among spectators only two values were checked, water's binding among O on Ru and CO's barrier to burning among O on Rh (with 0.44 of a layer, against the measured 0.5), and the mean absolute error was 0.18 eV (20% of the mean size) in rev-vdW-DF2, 0.33 (37%) in r²SCAN+rVV10, 0.18 (21%) in optB88-vdW and 0.27 (30%) in RPBE. These are too few for a pass.", "A lower arrangement may exist. A fragment that is no step's reactant has seldom had such a start.", "Of 161 random states and tops on covered faces, a search twice as long from another seed found one lower by over 0.1 eV for 29 (18%), by 1.12 eV at most, and only a higher one for 25. It found one for 1 of the 2 that had none.", "In 14 random cases with no spin in the narrower cells, VASP's r²SCAN+rVV10 gave the saddles' heights over their two ends within 0.008 eV of this program's on average (1.0% of their mean size), and 0.04 eV at worst."], "outcome": "On the lowest proposed path DFT couldn't converge this step's saddle, so the barrier is only an estimate, which may be too high or too low. The top is no stationary point: DFT relaxed it with its reacting coordinates held where PET-MAD's path was highest, and with springs on any other bond within the adsorbate that was about to part. Its distances from the slab were held too, as a first relaxation slid away from that point or was otherwise unsound. ", "top_above_the_reactants_eV": {"clean": {"rev-vdW-DF2": 1.08, "r²SCAN+rVV10": 1.08, "optB88-vdW": 1.23, "RPBE": 1.25}}, "top_above_the_free_molecule_eV": {"clean": {"rev-vdW-DF2": 0.61, "r²SCAN+rVV10": 0.59, "optB88-vdW": 0.65, "RPBE": 1.47}}, "top_above_the_products_eV": {"clean": {"rev-vdW-DF2": 1.09, "r²SCAN+rVV10": 1.14, "optB88-vdW": 1.15, "RPBE": 0.92}}, "reaction_energy_eV": {"covered": {"r²SCAN+rVV10": -1.21, "optB88-vdW": -1.89, "RPBE": -1.34, "signs": "agree"}, "clean": {"rev-vdW-DF2": -0.01, "r²SCAN+rVV10": -0.06, "optB88-vdW": 0.07, "RPBE": 0.34}}, "in_rev-vdW-DF2": {"apart": {"C6H6*": "C to 1 Si (×2)", "cyclo[CCHCHCHCHCH]*": "C to 1 Si", "H*": "H to 1 Si"}, "at_the_top": {"bonds_to_the_slab_Å": {"C11–Si(l)": [1.91], "H12–Si(l)": [1.86]}, "own_bonds_Å": {"C1–C3": 1.38, "C3–C5": 1.4, "C5–C7": 1.4, "C7–C9": 1.38, "C1–C11": 1.43, "C9–C11": 1.43, "C11–H12": 1.39}, "bader_charge_e": -0.61, "bader_charges_e": {"C1": -0.02, "C3": -0.0, "C5": -0.02, "C7": -0.0, "C9": -0.01}, "work_function_eV": {"the_layer_alone": 4.62, "with_it": 4.04}, "wavenumbers_cm-1": "852i 17 37 76 173 194 205 362 457 601 638 666 719 776 864 883 955 964 974 986 1015 1031 1086 1159 1181 1278 1342 1444 1449 1539 1601 3050 3056 3079 3085 3103", "structure_Å": "C1 0.00 0.00 5.11; H2 -0.72 0.70 4.69; C3 0.32 0.05 6.45; H4 -0.16 0.78 7.10; C5 1.26 -0.84 6.98; H6 1.52 -0.78 8.04; C7 1.85 -1.81 6.17; H8 2.56 -2.52 6.61; C9 1.55 -1.88 4.83; H10 2.04 -2.62 4.19; C11 0.68 -0.92 4.25; H12 1.53 -0.16 3.45; Si(l) -0.15 -1.30 2.57; Si(l) 2.25 0.74 1.99"}}, "notes": ["C6H6* is bound differently on the clean face (no bond to the slab), so the two faces' values are of unlike states.", "In RPBE the reactant lies above the free molecule at this structure, so barriers and rates from that state mean little there."], "doubts": ["Some of these results are doubtful; see the notes after them."], "notes_on_the_results": {"doubts": ["C6H6* moves distant atoms of the slab or the layer by up to 0.48 Å, so its energy may include a change of the face itself.", "In rev-vdW-DF2 4 of 5 starts of C6H6* didn't stay as they were. The lowest of those moved an atom of the surface by 2.0 Å, 0.64 eV below the given state, which may be short-lived.", "In rev-vdW-DF2 3 of 5 starts of cyclo[CCHCHCHCHCH]* didn't stay as they were. The lowest of those moved an atom of the surface by 1.6 Å, 0.35 eV below the given state, which may be short-lived.", "H* moves distant atoms of the slab or the layer by up to 1.23 Å, so its energy may include a change of the face itself.", "In rev-vdW-DF2 2 of 5 starts of H* didn't stay as they were. The lowest of those moved an atom of the surface by 1.8 Å, 0.43 eV below the given state, which may be short-lived.", "The top moves distant atoms of the slab or the layer by up to 0.66 Å, so its energy may include a change of the face itself.", "The layer itself may not last. In rev-vdW-DF2 a structure of it in which a copy rose out of contact with the slab lay 0.59 eV lower, and was set aside."]}, "run_times": ["a search for a fragment's layers with the learned potential PET-MAD (102 atoms): 2,171 s on 16 vCPUs (AMD EPYC).", "anneals by molecular dynamics, and relaxations with a learned potential, and not DFT (97 atoms): 105 s on one shared H100.", "relaxations with a learned potential, and not DFT (97 atoms): 3 s on one shared H100.", "rev-vdW-DF2 relaxation of a slab in our DFT code, 5 runs (97 atoms): 96 to 331 s each on 16 vCPUs (AMD EPYC).", "rev-vdW-DF2 single point on a slab in our DFT code, with a search for lower electronic states, 4 runs (97 to 109 atoms): 25 to 763 s each on 16 vCPUs (AMD EPYC, Intel Xeon).", "a search for a fragment's poses with the learned potential PET-MAD (109 atoms): 1,087 s on 16 vCPUs (AMD EPYC).", "a search for a step's saddles with the learned potential PET-MAD, 2 runs (109 atoms): 1,747 to 2,184 s each on 16 vCPUs (AMD EPYC, Intel Xeon).", "rev-vdW-DF2 search for a saddle and its ends in our DFT code, with the learned potential PET-MAD choosing the steps, 2 runs (109 atoms): 2,083 to 3,793 s each on 16 vCPUs (AMD EPYC).", "r²SCAN+rVV10 single point on a slab in our DFT code, with a search for lower electronic states, 2 runs (97 to 109 atoms): 292 to 394 s each on 16 vCPUs (Intel Xeon).", "optB88-vdW single point on a slab in our DFT code, with a search for lower electronic states, 2 runs (97 to 109 atoms): 58 to 63 s each on 16 vCPUs (AMD EPYC).", "RPBE single point on a slab in our DFT code, with a search for lower electronic states, 2 runs (97 to 109 atoms): 57 to 63 s each on 16 vCPUs (AMD EPYC, Intel Xeon).", "rev-vdW-DF2 relaxation of a held top in our DFT code, with the learned potential PET-MAD choosing the steps (109 atoms): 278 s on 16 vCPUs (Intel Xeon).", "rev-vdW-DF2 force constants of an adsorbate by finite differences in our DFT code, 2 runs (109 atoms): 519 to 1,502 s each on 16 vCPUs (AMD EPYC, Intel Xeon)."]}